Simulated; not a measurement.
{"formula": "LaAuSbS", "space_group": "R-3m", "property": "optical response and colour of a metal", "method": {"name": "r²SCAN+rVV10", "program": "dft", "known_error": "In our tests on 21 metals, its reflectance near 633 nm missed the measured one by 4 percentage points in the median, but by 19 to 28 in copper, TiN and AuAl₂, and in an earlier test by 38 in VN."}, "notes": ["The spectrum is that of independent particles, without local fields or spin–orbit coupling. The free electrons' damping isn't calculated, but taken as 0.1 eV. The transitions between bands are smeared by 0.1 eV, and their lifetimes, which would smooth peaks and dips, are left out.", "A reflectance is a flat surface's at normal incidence, and the colour is that of its mirror reflection in daylight. They and ε are means over polarisations. The film is free-standing and has that mean ε, and the sunlight is AM1.5G. The sphere is far smaller than the wavelength, and a value for a range is a mean over photon energy. The dip is the lowest clear local minimum from 390 to 750 nm, and its place is only rough.", "r²SCAN+rVV10 puts the filled d bands of Au too high, so any transitions from them begin too low, in a true metal by some tenths of an eV. r²SCAN+rVV10 misplaces the f levels of La, so the transitions from or to them are unreliable.", "The lowest plasmon is taken as the first energy at which ε₁ rises through zero with an ε₂ under 2, or under 5 if that zero is sharp. The strongest peak of energy loss can lie far higher. Over 8 eV ε₁ often grazes zero, so the plasmon can be many eV wide, and another zero could have counted. Its energy hasn't been tested against measurement."], "values": {"unscreened_plasma_energy_of_free_electrons_eV": 2.43, "least_unscreened_plasma_energy_over_polarisations_eV": 0.72, "polarisation_of_plasmon_and_onset": "across c", "lowest_plasmon_eV": 11.38, "interband_onset_eV": null, "reflectance_percent": {"450 nm": 40, "550 nm": 38, "633 nm": 35, "650 nm": 34}, "permittivity_at_633_nm": {"ε1": 9.3, "ε2": 8.0}, "dip_in_reflectance": {"wavelength_nm": 720, "reflectance_percent": 32}, "interband_ε2": {"0.5 eV": 6.2, "0.75 eV": 9.7, "1 eV": 16, "1.25 eV": 17, "1.5 eV": 11, "2 eV": 8.4, "3 eV": 13, "5 eV": 7.4}, "colour_CIELAB": {"L*": 68, "a*": -2, "b*": -3, "C*": 3}, "sunlight_absorbed_by_an_opaque_piece_percent": 59, "daylight_through_a_10_nm_film_percent": 38, "width_of_hyperbolic_range_eV": 0.18, "absorption_of_a_small_sphere_in_water_um2_per_um3": {"400 to 700 nm": 12, "700 to 1350 nm": 7.3}, "mean_interband_ε2_from_800_to_2500_nm": 13}, "structure": {"cell": {"a": 4.643, "c": 34.232}, "sites": [["La", "6c", 0, 0, 0.1107], ["Au", "6c", 0, 0, 0.3791], ["Sb", "6c", 0, 0, 0.2941], ["S", "6c", 0, 0, 0.1967]], "relaxed_in": "r²SCAN+rVV10", "starting_structure": "a calculated one from the Alexandria database"}, "ground_state": {"method": "r²SCAN+rVV10", "program": "dft", "energy_above_hull_meV_per_atom": 135, "magnetic_order": "none"}, "notes_on_the_results": {"notes": ["The free electrons' plasma energy is 2.43 eV (2.9 across c and 0.7 along c). The plasmon is given for light polarised across c, where the crystal conducts best. That polarisation's ε₁ first rises through zero at 0.63 eV, but with an ε₂ of 12 that is too damped to count as a plasmon. The lowest zero that is sharp, or has little loss, is the plasmon at 11.38 eV.", "Up to 8 eV, the mean ε₂ of the transitions between bands has local peaks of 18 at 1.1 eV, 13 at 2.7 eV and 10 at 4.4 eV. For light polarised across c, the ε₂ of the transitions between bands is already over 1 at 0.3 eV, the lowest energy that is looked at, so no onset is given. A clear window, in which it stays under 1 just above the plasmon, is looked for only where the plasmon lies under 5 eV.", "At 633 nm, depending on the polarisation, it reflects 34% across c and 37% along c, a contrast of 3 points.", "Between 0.5 and 5 eV, a small sphere of it in water absorbs with its most prominent peak at 1.56 eV, where its cross-section for each volume is 12 μm² per μm³ and ε is 1.5 + 8.7i for the polarisation that absorbs most. By 5 eV that cross-section has risen further, to 59. The sphere's plasmon needs ε₁ near −3.5 and a small ε₂.", "From 0.3 eV, the lowest energy that is looked at, to 0.48 eV the crystal is hyperbolic: ε₁ is negative for one polarisation and positive for another, and in both larger in size than ε₂. The loss matters least at 0.32 eV, where ε is −59 + 38i across c and 14 + 2.1i along c. Its upper end is set by the negative ε₁, and just beyond it ε is −16 + 16i across c."]}, "run_times": {"this_property": ["r²SCAN+rVV10 single point with independent-particle optics (8 atoms, 392 k-points, 135 bands, k·p interpolation between the k-points): 1.8 min on 4 vCPUs (AMD EPYC)."]}}